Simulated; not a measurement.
{"material": "a (111) superlattice of rock-salt MgO and BeO, with 4 and 2 planes of cations in turn, stress-free", "wanted": "its permittivity, soft modes and gap, as a capacitor's dielectric", "series": ["a (hkl) superlattice of rock-salt MgO and BeO, with 4 and 2 planes of cations in turn, stress-free: the layers' plane changes", "a (111) superlattice of rock-salt MgO and BeO, stress-free: the number of planes of each changes"], "method": "Plane-wave PAW DFT in VASP 6.6.1 (a patched build, r10), at 0 K and without spin, in a neutral periodic cell, Mg₁₆Be₈O₂₄. It has a cutoff of 600 eV, mostly the GW potentials, a correction for Pulay stress, and 36 k-points, moved a quarter of a step off Γ. The learned potential PET-MAD searched for distortions from 34 shaken starts, and PBEsol relaxed its lowest 2 minima and went on from the lowest. Each functional relaxed the atoms and the lattice itself, and went on downhill wherever a vibration at Γ was unstable, alone or with a strain, whose stiffness was taken from the learned potential. So only distortions with this cell's period were tried. PBEsol then relaxed the cell again from the lowest minimum of at least eight more searches, each four times as long as the first and from another seed. Its lowest may have another arrangement of the atoms, and the other functionals went on from that one. Lower forms may remain. Force constants are by central differences: along all 141 directions in PBEsol, and along the soft and polar ones (10 in r²SCAN+rVV10 and 9 in the LDA) in the others, with PBEsol's between the rest. Optical permittivities and Born charges are by perturbation theory, which VASP doesn't have for meta-GGAs. So each permittivity that is labelled r²SCAN+rVV10 has that functional's structure and forces, but PBEsol's optical part and Born charges on that structure. For fields of 1 MV/cm, the atoms are relaxed at fixed strain under the field's forces on their zero-field Born charges, with the symmetry that the field leaves. Gaps are on a finer mesh through Γ. A hybrid's is for the r²SCAN+rVV10 structure, as PBEsol's gap there plus the hybrid's change from it on a coarse mesh. The dielectric-dependent hybrid is PBE0 with its share of exact exchange set to 1 over PBEsol's mean optical permittivity there.", "definitions": "Permittivities are relative and at fixed strain, for one domain with classical ions at 0 K, and have no part from moving walls, hopping defects or carriers. a, b and c are the conventional axes of the ideal rock-salt structure, as this cell deforms them. Where it shears them, values along a, b and c are along the three perpendicular directions that lie nearest to them. A mean is a third of the trace. A numerical range is for every force constant being 0.1 eV/Å² stiffer or softer, and a permittivity is given as over a value where a direction that carries a dipole is too flat to resolve. The permittivity between two fields is the change in electric displacement over the change in field, each applied to the relaxed cell. An axis's soft mode is the lowest transverse vibration that gives at least a tenth of the ions' permittivity along it, or else the one that gives most. Where several give about a tenth, a slight change in the forces can change which that is. A negative frequency is an imaginary one. A polar distortion is one that allows a polarisation which the ions on their ideal sites wouldn't, and may be only a dopant's off-centring. Shifts are from the nearest ideal sites, less the anions' mean shift. Their polarisation has no part from the electrons, and includes that of the atoms that move around a dopant or vacancy, which isn't ferroelectricity. Space groups hold within 0.012 Å, and coordinations are Hoppe's effective ones. A cell's framework is the bonds of the cations on Mg's sites, up to 1.3 times each one's mean length. The cell counts as its phase while it keeps most of the ideal framework's bonds, gains few others, and keeps roughly its shape, so it may be tilted, distorted, or rebuilt around a dopant.", "known_errors": ["Against measurements, where the first method is judged by marks that were set beforehand. In these checks alone, a cell with any polar distortion counts as having a 1/ε of 0, since none of the measured crystals is ferroelectric.", "1/ε of rock-salt oxides at room temperature, in r²SCAN+rVV10, PBEsol and the LDA: 4 values are off by a mean 20%, 32% and 29%, or with signs −18%, −32% and −27% (mark 20%). That passes.", "1/ε between undoped oxides or their axes, in r²SCAN+rVV10, PBEsol and the LDA: 20 changes are off by 23%, 24% and 26% of their mean size (mark 50%); the sign is right in 20, 20 and 20 of 20 (mark 80%). That passes. Scored again afterwards, with each polar cell's own permittivity: 20 changes are off by 24%, 26% and 26% of their mean size; the sign is right in 20, 19 and 20 of 20.", "The permittivity in a field has no check against measurements for such oxides.", "Undoped oxides' soft modes at room temperature, in r²SCAN+rVV10, PBEsol and the LDA: 11 values are off by a mean 17%, 27% and 15%, or with signs −14%, −27% and −9% (mark 15%). That misses.", "Undoped oxides' lattice constants at room temperature, in r²SCAN+rVV10, PBEsol and the LDA: 12 values are off by a mean 0.2%, 0.3% and 1.2%, or with signs −0.2%, −0.3% and −1.2% (mark 0.5%). That passes.", "Undoped oxides' optical permittivity, which for the first method is PBEsol's on its structure, in r²SCAN+rVV10, PBEsol and the LDA: 7 values are off by a mean 15%, 16% and 15%, or with signs 15%, 16% and 15% (mark 10%). That misses.", "Undoped oxides' gaps, mostly optical ones, in HSE06, the dielectric-dependent hybrid, r²SCAN+rVV10, PBEsol and the LDA: 18 values are off by a mean 8%, 6%, 29%, 42% and 40%, or with signs −2.6%, 3.0%, −29%, −42% and −40% (mark 10%); 11 changes are off by 38%, 20%, 38%, 48% and 43% of their mean size (mark 50%); the sign is right in 10, 11, 10, 9 and 10 of 11 (mark 80%). That passes.", "No superlattice has a check against measurements.", "Measured films of about Mg₁₃Be₃O₁₆ have a permittivity of 18 (Lee and others), nearly twice MgO's, which this method misses: r²SCAN+rVV10 gives about 9.6, against MgO's 9.5.", "A finer k-mesh moved a soft mode's force constant by up to 0.1 eV/Å² in rutile, anatase and SrTiO₃, which is about 3% of a permittivity of 100, and 30% of one of 1,000. Equivalent axes can differ by as much. Four cases were repeated whole on finer meshes, which moved their gaps by under 1%.", "In the first 63 repeats in Quantum ESPRESSO, with other potentials, PBEsol's 1/ε differed by a median 3%. Soft crystals differed more: KTaO₃'s permittivity was about 330 here and 2,500 there, and BaO's 109 and 75.", "The learned potential slightly favours polar forms. Of the first 135 cells that were searched again from another seed, two ended lower, by 1 and 4 meV per formula unit. "], "static_permittivity_normal_to_the_layers": {"r²SCAN+rVV10": 7.99, "PBEsol": 8.31, "LDA": 7.89}, "static_permittivity_along_a_b_c": {"r²SCAN+rVV10": [8.05, 8.05, 11.0], "PBEsol": [8.32, 8.32, 11.3], "LDA": [7.9, 7.9, 10.5]}, "mean_static_permittivity": {"r²SCAN+rVV10": 9.04, "PBEsol": 9.32, "LDA": 8.77}, "principal_static_permittivities": {"r²SCAN+rVV10": [7.44, 8.57, 11.1], "PBEsol": [7.72, 8.85, 11.4], "LDA": [7.38, 8.35, 10.6]}, "optical_permittivity_along_a_b_c": {"PBEsol on the r²SCAN+rVV10 structure": [3.09, 3.09, 3.1], "PBEsol": [3.1, 3.1, 3.1], "LDA": [3.05, 3.05, 3.05]}, "normal to the layers": {"static_permittivity's_numerical_range": {"r²SCAN+rVV10": [7.95, 8.03], "PBEsol": [8.27, 8.36], "LDA": [7.85, 7.93]}, "permittivity_between_fields_of_±1_MV_per_cm": {"r²SCAN+rVV10": 8.0, "PBEsol": 8.31, "LDA": 7.9}, "polarisation_gained_in_each_field_uC_per_cm2": {"r²SCAN+rVV10": [0.62, 0.62], "PBEsol": [0.65, 0.65], "LDA": [0.61, 0.61]}, "energy_stored_in_each_field_J_per_cm3": {"r²SCAN+rVV10": [0.31, 0.31], "PBEsol": [0.32, 0.32], "LDA": [0.31, 0.31]}}, "soft_mode_along_a_b_c_per_cm": {"r²SCAN+rVV10": [449, 449, 341], "PBEsol": [428, 428, 332], "LDA": [447, 447, 352]}, "its_share_of_the_ions'_permittivity": {"r²SCAN+rVV10": [0.19, 0.19, 0.38], "PBEsol": [0.16, 0.16, 0.35], "LDA": [0.14, 0.14, 0.36]}, "the_cell's_lowest_and_highest_optical_vibration_per_cm": {"PBEsol": [114, 1041]}, "gap_eV": {"r²SCAN+rVV10": 5.93, "PBEsol": 4.88, "LDA": 5.26, "HSE06": 6.92, "dielectric-dependent hybrid": 8.42}, "dielectric-dependent_hybrid's_share_of_exact_exchange": 0.323, "space_group": {"r²SCAN+rVV10": "P2_1/m", "PBEsol": "P2_1/m", "LDA": "P2_1/m"}, "a_b_c_A": {"r²SCAN+rVV10": [3.975, 3.975, 4.418], "PBEsol": [3.995, 3.995, 4.445], "LDA": [3.954, 3.954, 4.382]}, "angles_deg": {"r²SCAN+rVV10": [89.7, 89.7, 92.3], "PBEsol": [89.7, 89.7, 92.3], "LDA": [89.7, 89.7, 92.3]}, "volume_per_formula_unit_A3": {"r²SCAN+rVV10": 17.44, "PBEsol": 17.72, "LDA": 17.12}, "mean_polar_shift_of_Mg_along_a_b_c_A": {"r²SCAN+rVV10": [0.0, 0.0, 0.0], "PBEsol": [0.0, 0.0, 0.0], "LDA": [0.0, 0.0, 0.0]}, "what_explains_them_in_r²SCAN+rVV10": {"by_element": {"Mg": {"mean_bond_A": 2.077, "shortest_bond_A": 2.016, "coordination": 5.9, "largest_shift_A": 0.5, "mean_PBEsol_born_charge_along_a_b_c_e": [1.94, 1.94, 1.96]}, "Be": {"mean_bond_A": 1.653, "shortest_bond_A": 1.557, "coordination": 3.6, "largest_shift_A": 1.3, "mean_PBEsol_born_charge_along_a_b_c_e": [1.91, 1.91, 1.58]}, "O": {"largest_shift_A": 1.22, "mean_PBEsol_born_charge_along_a_b_c_e": [-1.93, -1.93, -1.84]}}, "framework's_bonds": {"ideal": 144, "lost": 16, "new": 0}, "valence_edge": {"over_the_mean_potential_at_the_oxygen_cores_eV": 121.61, "elements'_shares": {"O": 0.98}}, "conduction_edge": {"over_the_mean_potential_at_the_oxygen_cores_eV": 127.54, "elements'_shares": {"O": 0.52, "Mg": 0.38, "Be": 0.1}}}, "changes": {"from": "rock-salt MgO, stress-free", "1000 over the mean static permittivity": {"r²SCAN+rVV10": 4.9, "PBEsol": 8.2, "LDA": 7.7, "methods_agree_on_the_sign": "yes"}, "the gap, in eV": {"r²SCAN+rVV10": 0.18, "PBEsol": 0.23, "LDA": 0.22, "HSE06": 0.26, "dielectric-dependent hybrid": 0.31, "methods_agree_on_the_sign": "yes"}}, "r²SCAN+rVV10_structure": {"cell_A": [[3.963, -0.092, -4.406], [4.054, -4.054, 0.0], [-7.812, -7.812, -8.883]], "fractional_positions": {"Mg": "0.3064 0.8051 0.8369; 0.8065 0.3051 0.8356; 0.3064 0.3051 0.8369; 0.1936 0.1115 0.6631; 0.1936 0.6115 0.6631; 0.6935 0.1116 0.6644; 0.0701 0.4233 0.4870; 0.5849 0.9159 0.4948; 0.0701 0.9233 0.4870; 0.8065 0.8051 0.8356; 0.6935 0.6116 0.6644; 0.5849 0.4159 0.4948; 0.9151 0.5008 0.0052; 0.4299 0.9934 0.0130; 0.9151 0.0008 0.0052; 0.4299 0.4934 0.0130", "Be": "0.4413 0.7377 0.3577; 0.8618 0.5274 0.2981; 0.4413 0.2377 0.3577; 0.0587 0.1790 0.1423; 0.0587 0.6790 0.1423; 0.6382 0.3892 0.2019; 0.8618 0.0274 0.2981; 0.6382 0.8892 0.2019", "O": "0.9987 0.9590 0.7495; 0.1131 0.1518 0.9211; 0.6114 0.6526 0.9238; 0.1131 0.6518 0.9211; 0.6114 0.1526 0.9238; 0.3869 0.2649 0.5789; 0.5013 0.4577 0.7505; 0.5013 0.9577 0.7505; 0.9987 0.4590 0.7495; 0.9534 0.2316 0.2499; 0.3025 0.0571 0.4060; 0.7511 0.5828 0.4076; 0.8886 0.7640 0.5762; 0.8886 0.2640 0.5762; 0.3869 0.7649 0.5789; 0.3025 0.5571 0.4060; 0.7511 0.0828 0.4076; 0.1975 0.3596 0.0940; 0.5466 0.6850 0.2501; 0.5466 0.1850 0.2501; 0.9534 0.7316 0.2499; 0.7489 0.8339 0.0924; 0.7489 0.3339 0.0924; 0.1975 0.8596 0.0940"}}, "run_times": ["a search with the learned potential PET-MAD, 3 runs (8 to 48 atoms): 26 to 397 s each on 16 vCPUs (AMD EPYC).", "PBEsol relaxation in VASP, 16 runs (48 atoms): 303 to 1,242 s each on 32 vCPUs (AMD EPYC, Intel Xeon).", "PBEsol forces on displaced atoms in VASP, 102 runs (48 atoms): 275 to 3,297 s each on 32 vCPUs (AMD EPYC, Intel Xeon).", "r²SCAN+rVV10 relaxation in VASP, 10 runs (48 atoms): 926 to 2,175 s each on 32 vCPUs (AMD EPYC, Intel Xeon).", "PBEsol permittivity and Born charges by perturbation theory in VASP, 4 runs (48 atoms): 1,512 to 2,500 s each on 32 vCPUs (AMD EPYC, Intel Xeon).", "r²SCAN+rVV10 forces on displaced atoms in VASP, 19 runs (48 atoms): 598 to 1,134 s each on 32 vCPUs (AMD EPYC, Intel Xeon).", "r²SCAN+rVV10 relaxation under constant forces in VASP, 13 runs (48 atoms): 913 to 2,760 s each on 32 vCPUs (AMD EPYC, Intel Xeon).", "PBEsol relaxation under constant forces in VASP, 3 runs (48 atoms): 388 to 521 s each on 32 vCPUs (AMD EPYC).", "LDA relaxation in VASP, 2 runs (48 atoms): 368 to 506 s each on 32 vCPUs (AMD EPYC, Intel Xeon).", "LDA forces on displaced atoms in VASP, 13 runs (48 atoms): 266 to 522 s each on 32 vCPUs (AMD EPYC, Intel Xeon).", "LDA permittivity and Born charges by perturbation theory in VASP, 2 runs (48 atoms): 1,660 to 2,204 s each on 32 vCPUs (AMD EPYC, Intel Xeon).", "LDA relaxation under constant forces in VASP, 3 runs (48 atoms): 328 to 470 s each on 32 vCPUs (AMD EPYC, Intel Xeon).", "a search with the learned potential PET-MAD, 16 runs (48 atoms): 211 to 443 s each on 32 vCPUs (AMD EPYC, Intel Xeon).", "r²SCAN+rVV10 levels on a fine mesh in VASP (48 atoms): 209 s on 32 vCPUs (AMD EPYC).", "PBEsol levels on a fine mesh in VASP, 2 runs (48 atoms): 94 to 196 s each on 32 vCPUs (AMD EPYC, Intel Xeon).", "LDA levels on a fine mesh in VASP (48 atoms): 95 s on 32 vCPUs (Intel Xeon).", "HSE06 single point in VASP, 3 runs (8 to 48 atoms): 30 to 465 s each on 32 vCPUs (AMD EPYC).", "dielectric-dependent hybrid single point in VASP (48 atoms): 507 s on 32 vCPUs (Intel Xeon).", "a relaxation with the learned potential PET-MAD (48 atoms): 46 s on 8 vCPUs (AMD EPYC).", "PBEsol relaxation in VASP, 4 runs (8 to 16 atoms): 9 to 29 s each on 16 vCPUs (AMD EPYC, Intel Xeon).", "PBEsol forces on displaced atoms in VASP (16 atoms): 86 s on 16 vCPUs (AMD EPYC).", "r²SCAN+rVV10 relaxation in VASP, 2 runs (8 to 16 atoms): 57 to 439 s each on 16 vCPUs (AMD EPYC, Intel Xeon).", "PBEsol permittivity and Born charges by perturbation theory in VASP (16 atoms): 111 s on 16 vCPUs (Intel Xeon).", "r²SCAN+rVV10 forces on displaced atoms in VASP (16 atoms): 383 s on 16 vCPUs (AMD EPYC).", "LDA relaxation in VASP, 2 runs (8 to 16 atoms): 5 to 36 s each on 16 vCPUs (Intel Xeon).", "LDA forces on displaced atoms in VASP (16 atoms): 42 s on 16 vCPUs (AMD EPYC).", "PBEsol levels on a fine mesh in VASP, 2 runs (8 to 16 atoms): 25 to 38 s each on 16 vCPUs (AMD EPYC, Intel Xeon)."]}